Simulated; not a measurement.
{"formula": "MgMnGe2O6", "space_group": "C2/c", "property": "relaxed structure and formation energy", "method": {"name": "r²SCAN+U (U = 1.7 eV on Mn)", "program": "dft", "known_error": "On oxides and halides with a U in our tests, it missed measured formation enthalpies by 0.03 eV per atom and volumes by 1% on average. Its competing phases and elements may have used one too. Put on one zero, their energies agreed within 0.13 meV per atom in nine of ten, but about one magnetic run in fifty ended in another state."}, "notes": ["A learned potential took the relaxation's first steps, and DFT finished it. No distortion of lower symmetry was looked for, except any that an order of spins or orbitals brings, so the crystal may be unstable against one.", "The hull is built from a list of measured and predicted phases of these elements, in the same method. Most of those were relaxed by a learned potential and then loosely by DFT, which in a few left the potential's cell as it was.", "The energies of the metals with a U, and of O₂, F₂ and Cl₂, each have a shift that is fitted to measured formation enthalpies.", "A label such as O1 counts that element's sites, in the structure's order.", "The formation energy is relative to hcp Mg, Mn's fitted energy, diamond Ge and O₂'s fitted energy.", "The relaxed crystal is itself among the listed phases, one from the Materials Project.", "In our tests on oxides of divalent Mn or Ni, the gap in r²SCAN with a U was mostly too narrow, by up to 1.8 eV.", "r²SCAN+U can choose the wrong magnetic order, or give one to a crystal that really has none."], "values": {"formation_energy_eV_per_atom": -2.208, "energy_above_hull_meV_per_atom": 16, "band_gap_eV": 1.8, "gap_is_direct": false, "least_direct_gap_eV": 1.97, "density_g_per_cm3": 4.67, "volume_Å3_per_atom": 11.4, "magnetic_order": "antiferromagnetic", "kind_of_order_is_decided_in_this_method": true, "net_moment_μB_per_formula_unit": 0.0, "dimensions_of_bonding": 3, "is_polar": false, "nearest_neighbours_Å": {"Ge–O": 1.71, "Mg–O": 2.01, "Mn–O": 2.12}, "neighbours": {"Mg": "6 O (2 at 2.01, 2 at 2.12 and 2 at 2.23 Å) [MgO₆ octahedron, uneven bonds, angles 82 to 99°]", "Mn": "6 O (2 at 2.12, 2 at 2.17 and 2 at 2.23 Å) [MnO₆ octahedron, angles 77 to 99°]", "Ge": "4 O (1 at 1.71, 1 at 1.74 and 2 at 1.81 Å) [GeO₄ tetrahedron, angles 106 to 118°]", "O1": "1 Ge at 1.71 Å, 1 Mg at 2.01 Å and 1 Mn at 2.12 Å", "O2": "1 Ge at 1.74 Å, 1 Mg at 2.12 Å and 2 Mn at 2.17 and 2.23 Å", "O3": "2 Ge at 1.81 Å (118° apart) and 1 Mg at 2.23 Å"}, "shortest_distances_of_other_pairs_Å": {"Mg–Mn": 3.08, "Mn–Mn": 3.11, "Ge–Ge": 3.11, "Mg–Ge": 3.33, "Mn–Ge": 3.44}, "lowest_mixture_of_other_formulas": [{"formula": "MgGeO3", "space_group": "C2/c", "share_of_atoms": 0.5, "formation_energy_eV_per_atom": -2.44, "structure_is_from": "the Materials Project"}, {"formula": "MnGeO3", "space_group": "R-3", "share_of_atoms": 0.5, "formation_energy_eV_per_atom": -1.996, "structure_is_from": "the Materials Project"}], "energy_above_that_mixture_meV_per_atom": 10}, "structure": {"cell": {"a": 9.729, "b": 9.165, "c": 5.192, "beta": 100.08}, "sites": [["Mg", "4e", 0, 0.2272, 0.25], ["Mn", "4e", 0, 0.593, 0.25], ["Ge", "8f", 0.1977, 0.0935, 0.786], ["O", "8f", 0.1147, 0.2358, 0.6115], ["O", "8f", 0.1206, 0.4024, 0.1429], ["O", "8f", 0.1407, 0.0688, 0.0974]], "relaxed_in": "r²SCAN+U (U = 1.7 eV on Mn)", "before_relaxation": {"source": "a calculated one from the Materials Project", "space_group": "C2/c", "cell": {"a": 9.852, "b": 9.302, "c": 5.269, "beta": 100.5}, "sites": [["Mg", "4e", 0, 0.2279, 0.25], ["Mn", "4e", 0, 0.5943, 0.25], ["Ge", "8f", 0.1982, 0.0932, 0.7844], ["O", "8f", 0.1152, 0.2354, 0.6111], ["O", "8f", 0.1199, 0.4032, 0.1427], ["O", "8f", 0.1409, 0.0688, 0.0945]]}}, "notes_on_the_results": {"notes": ["Through its 6 O, Mg shares edges with 3 Mn, and corners with 8 Ge. Through its 6 O, Mn shares edges with 3 Mg and 2 Mn, and corners with 6 Ge. Through its 4 O, Ge shares corners with 4 Mg, 3 Mn and 2 Ge (Ge–O–Ge 118°).", "The crystal lies 16 meV per atom above another structure of this formula, one built by analogy with a form of CaMgGe₂O₆, in space group C2/c too but with its atoms arranged differently. That structure has a formation energy of −2.223 eV per atom and 11.4 Å³ per atom, and is listed with 20 atoms in its primitive cell. On its own mesh of k-points, that structure's gap is 2.1 eV in r²SCAN+U (a full calculation may find another magnetic order, and a gap that differs by about 1 eV).", "Occupations of the d shells' natural orbitals, out of 1 for each spin, with U = 1.7 eV on Mn: Mn, majority 1.00 × 3, 0.99 × 2 and minority 0.09 × 2, 0.03 × 2, 0.02.", "The band gap is indirect, from the zone-boundary point k = (1, 0, 0) to Γ. The least direct gap lies at Γ. Here k is in the reciprocal axes of the conventional cell."]}, "run_times": {"relaxation_and_ground_state": ["r²SCAN+U single point, 8 runs (spin-polarised): from 5 s (20 atoms, 48 k-points) to 18 s (20 atoms, 196 k-points) on 16 vCPUs, summing to 76 s.", "r²SCAN+U single point, 7 runs (spin-polarised): from 7 s (20 atoms, 32 k-points, light settings) to 82 s (20 atoms, 196 k-points) on 4 vCPUs, summing to 3.0 min.", "r²SCAN+U single point (40 atoms, 16 k-points, spin-polarised, light settings): 3 s on one H100 GPU.", "r²SCAN+U relaxation (20 atoms, 48 k-points, spin-polarised, 6 steps): 14 s on 16 vCPUs (AMD EPYC).", "r²SCAN+U relaxation (20 atoms, 48 k-points, spin-polarised, 5 steps): 31 s on 4 vCPUs (Intel Xeon 6975P-C).", "r²SCAN+U single point with band energies (20 atoms, 196 k-points, bands at 97 k-points, spin-polarised): 31 s on 16 vCPUs (AMD EPYC).", "r²SCAN+U single point with band energies (20 atoms, 196 k-points, bands at 15 k-points, spin-polarised): 4 s on one H100 GPU.", "Together these used 46 vCPU-minutes and 7 s of an H100."]}}